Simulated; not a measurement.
{"formula": "NH4NaPO3F·H2O", "space_group": "Pc", "property": "infrared spectrum", "method": {"name": "r²SCAN+rVV10, from the harmonic vibrations at Γ and the Born charges, with the response to a field in r²SCAN", "program": "dft", "known_error": "In our tests of r²SCAN on 200 measured infrared and Raman lines of 41 crystals, half of the frequencies were within 1.6% and nine in ten within 7%, soft ones worst, but no intensity was compared with a measurement."}, "notes": ["By symmetry, the optical modes are 40A′ + 41A″, seen in both Raman and infrared spectra.", "Only a few kinds of bond are examined in naming a mode's motion, so it may also stretch others.", "The lines are at their harmonic, transverse frequencies. Stability away from Γ wasn't calculated. Intensities are areas, averaged over directions and for a mole of the formula as it's written. A relative one has the largest as 100. Brackets give the direction of the field that is absorbed. Only the main shares of the kinetic energy are given.", "Harmonic stretches of bonds to H lie several per cent above the real ones.", "The remaining notes are on the crystal's structure and ground state.", "The gap in r²SCAN+rVV10 is typically 20 to 30% too narrow, by our tests."], "caution": "Some of these results are doubtful; see the notes after them.", "structure": {"cell": {"a": 4.842, "b": 8.878, "c": 7.623, "beta": 128.04}, "sites": [["Na", "2a", 0, 0.0394, 0], ["P", "2a", 0.3959, 0.2195, 0.5108], ["O", "2a", 0.067, 0.1735, 0.2853], ["O", "2a", 0.3378, 0.2222, 0.9889], ["O", "2a", 0.4387, 0.3883, 0.5517], ["O", "2a", 0.471, 0.128, 0.7024], ["N", "2a", 0.8935, 0.4476, 0.0109], ["H", "2a", -0.0213, 0.3527, 0.1092], ["H", "2a", 0.1039, 0.494, 0.5415], ["H", "2a", 0.3513, 0.1976, 0.8692], ["H", "2a", 0.5797, 0.2092, 0.1217], ["H", "2a", 0.7329, 0.4155, 0.8447], ["H", "2a", 0.7461, 0.4863, 0.5376], ["F", "2a", 0.7088, 0.1771, 0.5]], "relaxed_in": "r²SCAN+rVV10", "starting_structure": "a measured one from the Crystallography Open Database"}, "values": {"infrared_active_lines": 81, "strongest_line_cm-1": 3077, "its_intensity_km_per_mol": 1173, "total_intensity_km_per_mol": 10144, "highest_polar_longitudinal_frequency_cm-1": 3613, "lines": [{"frequency_cm-1": 59, "symmetry": "A″ (∥ b)", "relative_intensity": 0, "raman_active": true, "kinetic_energy": "O 49%, F 23%, P 18%", "motion": "shifts PO₃F groups"}, {"frequency_cm-1": 76, "symmetry": "A′ (⊥ b)", "relative_intensity": 0, "raman_active": true, "kinetic_energy": "O 38%, F 35%", "motion": "turns PO₃F groups"}, {"frequency_cm-1": 86, "symmetry": "A″ (∥ b)", "relative_intensity": 0, "raman_active": true, "kinetic_energy": "O 44%, F 28%"}, {"frequency_cm-1": 90, "symmetry": "A′ (⊥ b)", "relative_intensity": 1, "raman_active": true, "kinetic_energy": "O 68%", "motion": "turns PO₃F groups"}, {"frequency_cm-1": 98, "symmetry": "A″ (∥ b)", "relative_intensity": 0, "raman_active": true, "kinetic_energy": "O 47%, P 24%, F 15%", "motion": "shifts PO₃F groups"}, {"frequency_cm-1": 104, "symmetry": "A′ (⊥ b)", "relative_intensity": 0, "raman_active": true, "kinetic_energy": "O 51%, Na 26%"}, {"frequency_cm-1": 120, "symmetry": "A″ (∥ b)", "relative_intensity": 0, "raman_active": true, "kinetic_energy": "O 50%, Na 25%, F 18%", "motion": "turns PO₃F groups"}, {"frequency_cm-1": 127, "symmetry": "A′ (⊥ b)", "relative_intensity": 0, "raman_active": true, "kinetic_energy": "O 34%, F 32%, Na 30%", "motion": "turns PO₃F groups"}, {"frequency_cm-1": 135, "symmetry": "A″ (∥ b)", "relative_intensity": 0, "raman_active": true, "kinetic_energy": "O 50%, Na 34%"}, {"frequency_cm-1": 148, "symmetry": "A′ (⊥ b)", "relative_intensity": 0, "raman_active": true, "kinetic_energy": "O 60%, P 20%", "motion": "shifts PO₃F groups"}, {"frequency_cm-1": 152, "symmetry": "A″ (∥ b)", "relative_intensity": 0, "raman_active": true, "kinetic_energy": "O 68%", "motion": "turns PO₃F groups"}, {"frequency_cm-1": 168, "symmetry": "A′ (⊥ b)", "relative_intensity": 0, "raman_active": true, "kinetic_energy": "N 48%, Na 18%", "motion": "shifts NH₄ groups"}, {"frequency_cm-1": 175, "symmetry": "A″ (∥ b)", "relative_intensity": 0, "raman_active": true, "kinetic_energy": "O 66%", "motion": "shifts H₂O groups"}, {"frequency_cm-1": 180, "symmetry": "A′ (⊥ b)", "relative_intensity": 1, "raman_active": true, "kinetic_energy": "O 61%, Na 22%", "motion": "shifts H₂O groups"}, {"frequency_cm-1": 188, "symmetry": "A″ (∥ b)", "relative_intensity": 6, "raman_active": true, "kinetic_energy": "N 40%, O 19%, F 16%"}, {"frequency_cm-1": 193, "symmetry": "A′ (⊥ b)", "relative_intensity": 0, "raman_active": true, "kinetic_energy": "Na 33%, O 31%, N 16%"}, {"frequency_cm-1": 199, "symmetry": "A″ (∥ b)", "relative_intensity": 0, "raman_active": true, "kinetic_energy": "O 49%, N 17%"}, {"frequency_cm-1": 199, "symmetry": "A′ (⊥ b)", "relative_intensity": 8, "raman_active": true, "kinetic_energy": "O 44%, N 20%, Na 19%"}, {"frequency_cm-1": 217, "symmetry": "A′ (⊥ b)", "relative_intensity": 6, "raman_active": true, "kinetic_energy": "N 49%, O 20%", "motion": "shifts NH₄ groups"}, {"frequency_cm-1": 221, "symmetry": "A″ (∥ b)", "relative_intensity": 0, "raman_active": true, "kinetic_energy": "N 45%, O 23%", "motion": "shifts NH₄ groups"}, {"frequency_cm-1": 230, "symmetry": "A′ (⊥ b)", "relative_intensity": 8, "raman_active": true, "kinetic_energy": "N 38%, O 34%"}, {"frequency_cm-1": 240, "symmetry": "A″ (∥ b)", "relative_intensity": 6, "raman_active": true, "kinetic_energy": "N 32%, Na 31%, O 24%"}, {"frequency_cm-1": 252, "symmetry": "A″ (∥ b)", "relative_intensity": 5, "raman_active": true, "kinetic_energy": "N 36%, O 29%, Na 19%"}, {"frequency_cm-1": 269, "symmetry": "A′ (⊥ b)", "relative_intensity": 2, "raman_active": true, "kinetic_energy": "Na 43%, O 42%"}, {"frequency_cm-1": 270, "symmetry": "A″ (∥ b)", "relative_intensity": 0, "raman_active": true, "kinetic_energy": "Na 61%, O 20%"}, {"frequency_cm-1": 274, "symmetry": "A′ (⊥ b)", "relative_intensity": 6, "raman_active": true, "kinetic_energy": "O 46%, Na 41%"}, {"frequency_cm-1": 281, "symmetry": "A″ (∥ b)", "relative_intensity": 2, "raman_active": true, "kinetic_energy": "O 46%, Na 42%"}, {"frequency_cm-1": 379, "symmetry": "A″ (∥ b)", "relative_intensity": 0, "raman_active": true, "kinetic_energy": "O 74%, F 22%", "motion": "bends PO₃F groups"}, {"frequency_cm-1": 380, "symmetry": "A′ (⊥ b)", "relative_intensity": 1, "raman_active": true, "kinetic_energy": "O 73%, F 22%", "motion": "bends PO₃F groups"}, {"frequency_cm-1": 390, "symmetry": "A″ (∥ b)", "relative_intensity": 0, "raman_active": true, "kinetic_energy": "O 65%, F 23%", "motion": "bends PO₃F groups"}, {"frequency_cm-1": 391, "symmetry": "A′ (⊥ b)", "relative_intensity": 0, "raman_active": true, "kinetic_energy": "O 68%, F 21%", "motion": "bends PO₃F groups"}, {"frequency_cm-1": 456, "symmetry": "A′ (⊥ b)", "relative_intensity": 0, "raman_active": true, "kinetic_energy": "H 97%", "motion": "turns NH₄ groups"}, {"frequency_cm-1": 460, "symmetry": "A″ (∥ b)", "relative_intensity": 0, "raman_active": true, "kinetic_energy": "H 77%", "motion": "turns NH₄ groups"}, {"frequency_cm-1": 473, "symmetry": "A″ (∥ b)", "relative_intensity": 0, "raman_active": true, "kinetic_energy": "H 94%", "motion": "turns NH₄ groups"}, {"frequency_cm-1": 480, "symmetry": "A′ (⊥ b)", "relative_intensity": 3, "raman_active": true, "kinetic_energy": "H 88%", "motion": "turns NH₄ groups"}, {"frequency_cm-1": 494, "symmetry": "A′ (⊥ b)", "relative_intensity": 1, "raman_active": true, "kinetic_energy": "H 76%, O 16%", "motion": "turns NH₄ groups"}, {"frequency_cm-1": 508, "symmetry": "A″ (∥ b)", "relative_intensity": 0, "raman_active": true, "kinetic_energy": "H 73%, O 20%", "motion": "turns H₂O groups"}, {"frequency_cm-1": 512, "symmetry": "A′ (⊥ b)", "relative_intensity": 11, "raman_active": true, "kinetic_energy": "H 50%, O 37%"}, {"frequency_cm-1": 528, "symmetry": "A″ (∥ b)", "relative_intensity": 0, "raman_active": true, "kinetic_energy": "H 61%, O 27%", "motion": "turns NH₄ groups"}, {"frequency_cm-1": 533, "symmetry": "A′ (⊥ b)", "relative_intensity": 2, "raman_active": true, "kinetic_energy": "H 40%, O 36%", "motion": "bends PO₃F groups"}, {"frequency_cm-1": 536, "symmetry": "A″ (∥ b)", "relative_intensity": 3, "raman_active": true, "kinetic_energy": "O 39%, H 39%", "motion": "bends PO₃F groups"}, {"frequency_cm-1": 540, "symmetry": "A′ (⊥ b)", "relative_intensity": 6, "raman_active": true, "kinetic_energy": "O 47%, H 23%, F 15%", "motion": "bends PO₃F groups"}, {"frequency_cm-1": 542, "symmetry": "A″ (∥ b)", "relative_intensity": 1, "raman_active": true, "kinetic_energy": "O 46%, H 29%, P 16%", "motion": "bends PO₃F groups"}, {"frequency_cm-1": 552, "symmetry": "A″ (∥ b)", "relative_intensity": 3, "raman_active": true, "kinetic_energy": "O 57%, P 17%, F 16%", "motion": "bends PO₃F groups"}, {"frequency_cm-1": 553, "symmetry": "A′ (⊥ b)", "relative_intensity": 1, "raman_active": true, "kinetic_energy": "O 58%, P 18%, H 17%", "motion": "bends PO₃F groups"}, {"frequency_cm-1": 680, "symmetry": "A′ (⊥ b)", "relative_intensity": 2, "raman_active": true, "kinetic_energy": "H 97%", "motion": "turns H₂O groups"}, {"frequency_cm-1": 684, "symmetry": "A″ (∥ b)", "relative_intensity": 4, "raman_active": true, "kinetic_energy": "H 95%", "motion": "turns H₂O groups"}, {"frequency_cm-1": 724, "symmetry": "A′ (⊥ b)", "relative_intensity": 29, "raman_active": true, "kinetic_energy": "F 50%, P 36%", "motion": "stretches P–F"}, {"frequency_cm-1": 731, "symmetry": "A″ (∥ b)", "relative_intensity": 0, "raman_active": true, "kinetic_energy": "F 50%, P 37%", "motion": "stretches P–F"}, {"frequency_cm-1": 772, "symmetry": "A″ (∥ b)", "relative_intensity": 22, "raman_active": true, "kinetic_energy": "H 89%", "motion": "turns H₂O groups"}, {"frequency_cm-1": 783, "symmetry": "A′ (⊥ b)", "relative_intensity": 0, "raman_active": true, "kinetic_energy": "H 83%", "motion": "turns H₂O groups"}, {"frequency_cm-1": 999, "symmetry": "A′ (⊥ b)", "relative_intensity": 9, "raman_active": true, "kinetic_energy": "O 91%", "motion": "stretches P–O symmetrically"}, {"frequency_cm-1": 1000, "symmetry": "A″ (∥ b)", "relative_intensity": 3, "raman_active": true, "kinetic_energy": "O 90%", "motion": "stretches P–O symmetrically"}, {"frequency_cm-1": 1124, "symmetry": "A″ (∥ b)", "relative_intensity": 47, "raman_active": true, "kinetic_energy": "O 55%, P 43%", "motion": "stretches P–O antisymmetrically"}, {"frequency_cm-1": 1143, "symmetry": "A′ (⊥ b)", "relative_intensity": 68, "raman_active": true, "kinetic_energy": "O 55%, P 45%", "motion": "stretches P–O antisymmetrically"}, {"frequency_cm-1": 1163, "symmetry": "A″ (∥ b)", "relative_intensity": 3, "raman_active": true, "kinetic_energy": "O 55%, P 45%", "motion": "stretches P–O antisymmetrically"}, {"frequency_cm-1": 1171, "symmetry": "A′ (⊥ b)", "relative_intensity": 12, "raman_active": true, "kinetic_energy": "O 54%, P 44%", "motion": "stretches P–O antisymmetrically"}, {"frequency_cm-1": 1445, "symmetry": "A′ (⊥ b)", "relative_intensity": 7, "raman_active": true, "kinetic_energy": "H 88%", "motion": "bends NH₄ groups"}, {"frequency_cm-1": 1474, "symmetry": "A″ (∥ b)", "relative_intensity": 3, "raman_active": true, "kinetic_energy": "H 87%", "motion": "bends NH₄ groups"}, {"frequency_cm-1": 1493, "symmetry": "A″ (∥ b)", "relative_intensity": 0, "raman_active": true, "kinetic_energy": "H 88%", "motion": "bends NH₄ groups"}, {"frequency_cm-1": 1494, "symmetry": "A′ (⊥ b)", "relative_intensity": 7, "raman_active": true, "kinetic_energy": "H 88%", "motion": "bends NH₄ groups"}, {"frequency_cm-1": 1517, "symmetry": "A′ (⊥ b)", "relative_intensity": 7, "raman_active": true, "kinetic_energy": "H 88%", "motion": "bends NH₄ groups"}, {"frequency_cm-1": 1551, "symmetry": "A″ (∥ b)", "relative_intensity": 7, "raman_active": true, "kinetic_energy": "H 89%", "motion": "bends NH₄ groups"}, {"frequency_cm-1": 1682, "symmetry": "A″ (∥ b)", "relative_intensity": 0, "raman_active": true, "kinetic_energy": "H 94%", "motion": "bends H₂O groups"}, {"frequency_cm-1": 1684, "symmetry": "A′ (⊥ b)", "relative_intensity": 14, "raman_active": true, "kinetic_energy": "H 93%", "motion": "bends H₂O groups"}, {"frequency_cm-1": 1729, "symmetry": "A″ (∥ b)", "relative_intensity": 0, "raman_active": true, "kinetic_energy": "H 100%", "motion": "bends NH₄ groups"}, {"frequency_cm-1": 1746, "symmetry": "A″ (∥ b)", "relative_intensity": 0, "raman_active": true, "kinetic_energy": "H 99%", "motion": "bends NH₄ groups"}, {"frequency_cm-1": 1753, "symmetry": "A′ (⊥ b)", "relative_intensity": 0, "raman_active": true, "kinetic_energy": "H 99%", "motion": "bends NH₄ groups"}, {"frequency_cm-1": 1781, "symmetry": "A′ (⊥ b)", "relative_intensity": 1, "raman_active": true, "kinetic_energy": "H 100%", "motion": "bends NH₄ groups"}, {"frequency_cm-1": 3077, "symmetry": "A′ (⊥ b)", "relative_intensity": 100, "raman_active": true, "kinetic_energy": "H 91%", "motion": "stretches N–H antisymmetrically"}, {"frequency_cm-1": 3097, "symmetry": "A″ (∥ b)", "relative_intensity": 0, "raman_active": true, "kinetic_energy": "H 96%", "motion": "stretches N–H"}, {"frequency_cm-1": 3133, "symmetry": "A′ (⊥ b)", "relative_intensity": 92, "raman_active": true, "kinetic_energy": "H 94%", "motion": "stretches N–H"}, {"frequency_cm-1": 3140, "symmetry": "A″ (∥ b)", "relative_intensity": 9, "raman_active": true, "kinetic_energy": "H 91%", "motion": "stretches N–H antisymmetrically"}, {"frequency_cm-1": 3177, "symmetry": "A′ (⊥ b)", "relative_intensity": 39, "raman_active": true, "kinetic_energy": "H 95%", "motion": "stretches N–H"}, {"frequency_cm-1": 3203, "symmetry": "A″ (∥ b)", "relative_intensity": 31, "raman_active": true, "kinetic_energy": "H 94%", "motion": "stretches N–H"}, {"frequency_cm-1": 3281, "symmetry": "A′ (⊥ b)", "relative_intensity": 33, "raman_active": true, "kinetic_energy": "H 92%", "motion": "stretches N–H antisymmetrically"}, {"frequency_cm-1": 3286, "symmetry": "A″ (∥ b)", "relative_intensity": 71, "raman_active": true, "kinetic_energy": "H 92%", "motion": "stretches N–H antisymmetrically"}, {"frequency_cm-1": 3474, "symmetry": "A′ (⊥ b)", "relative_intensity": 82, "raman_active": true, "kinetic_energy": "H 94%", "motion": "stretches O–H"}, {"frequency_cm-1": 3479, "symmetry": "A″ (∥ b)", "relative_intensity": 3, "raman_active": true, "kinetic_energy": "H 94%", "motion": "stretches O–H"}, {"frequency_cm-1": 3593, "symmetry": "A′ (⊥ b)", "relative_intensity": 62, "raman_active": true, "kinetic_energy": "H 94%", "motion": "stretches O–H"}, {"frequency_cm-1": 3595, "symmetry": "A″ (∥ b)", "relative_intensity": 0, "raman_active": true, "kinetic_energy": "H 94%", "motion": "stretches O–H"}]}, "ground_state": {"method": "r²SCAN+rVV10", "program": "dft", "energy_above_hull_meV_per_atom": 18, "magnetic_order": "none"}, "notes_on_the_results": {"notes": ["The second strongest line, at 3133 cm⁻¹, is 92% as strong as the strongest, so a small error could make them change places.", "The Born charges, as means over directions and each element's atoms, are 1.09 for Na, 3.11 for P, −1.39 for O, −0.78 for N, 0.52 for H and −1.00 for F. A line's dipole needn't follow from the mean Born charges, since their principal values run from −2.21 to −0.86 for O, from 0.22 to 1.20 for H and from −1.75 to −0.61 for F."]}, "run_times": {"this_property": ["r²SCAN+rVV10 finite-difference Γ-point phonons with their ground state (28 atoms, 36 k-points): 3.8 min on 16 vCPUs (AMD EPYC).", "r²SCAN DFPT permittivity and Born charges with their ground state (28 atoms, 36 k-points, further k-points of its own for the field's response): 19 s on 16 vCPUs (AMD EPYC).", "Together these used 66 vCPU-minutes."]}}